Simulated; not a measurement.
{"material": "amorphous Ta₃₃W₃₁Ba₁₉Ti₁₇ oxide", "nominal_atomic_percent": {"Ba": 5.78, "O": 69.56, "Ta": 10.05, "Ti": 5.18, "W": 9.44}, "how_its_cells_were_made": "The learned potential PET-MAD-S 1.6 cooled 6 melts of about 100 atoms (starting temperature 4100 to 4500 K) at 90 to 99 K/ps, with its pressure corrected to DFT's, to 45% of their starting temperature, and then to 300 K in a few ps. VASP, in r²SCAN+rVV10 without spin, then relaxed each glass's atoms and volume at 0 K. Springs kept the hot anions from pairing. So fast a quench leaves more disorder than a real glass has, and the composition may really crystallise or unmix.", "cell": "Number 4 of 6. One cell's values scatter about the glass's.", "atoms_in_the_cell": {"Ba": 6, "O": 71, "Ta": 10, "Ti": 5, "W": 10}, "structure": {"method": "A learned potential's quench, last relaxed in r²SCAN+rVV10 by our DFT code.", "cubic_cell_side_angstrom": 12.101, "positions_angstrom": {"Ba": [[9.21, 11.72, 6.64], [8.2, 6.6, 4.48], [11.96, 2.14, 11.94], [8.9, 6.93, 11.73], [5.02, 8.88, 9.61], [0.94, 9.96, 1.27]], "O": [[3.99, 1.19, 11.67], [8.02, 6.07, 7.01], [4.19, 4.88, 0.35], [4.54, 2.29, 4.4], [2.07, 2.19, 10.51], [6.96, 10.9, 5.82], [4.93, 12.01, 2.79], [7.16, 2.05, 3.69], [2.23, 1.57, 6.22], [2.0, 5.98, 1.31], [9.76, 6.35, 2.14], [11.93, 4.15, 1.75], [5.63, 5.5, 8.66], [3.52, 4.69, 3.09], [3.33, 4.42, 8.06], [9.47, 4.4, 0.32], [6.78, 3.08, 8.3], [9.24, 4.21, 3.8], [9.32, 0.32, 3.85], [0.62, 7.97, 2.98], [4.87, 2.82, 1.83], [2.82, 4.26, 5.62], [4.67, 10.95, 7.73], [4.78, 9.28, 4.75], [11.38, 1.55, 9.47], [10.85, 6.33, 9.91], [6.64, 8.69, 0.15], [4.39, 1.88, 7.73], [1.48, 6.38, 6.06], [8.23, 4.87, 9.69], [8.61, 0.97, 8.66], [0.62, 0.34, 4.53], [11.33, 10.49, 6.2], [7.18, 8.65, 2.91], [5.84, 4.82, 3.84], [10.84, 7.03, 4.87], [1.29, 11.92, 11.55], [0.17, 8.66, 8.58], [8.82, 2.19, 5.99], [4.73, 3.29, 10.1], [4.48, 9.48, 2.08], [0.79, 3.69, 8.68], [6.97, 4.29, 1.11], [11.53, 0.32, 1.55], [7.48, 7.55, 9.51], [1.11, 8.61, 5.52], [9.99, 3.51, 8.16], [8.49, 2.39, 10.92], [6.02, 8.66, 7.14], [2.26, 10.5, 3.6], [1.6, 2.78, 3.59], [4.2, 11.62, 5.4], [1.91, 11.05, 6.56], [1.39, 7.28, 11.11], [5.34, 4.09, 6.4], [0.79, 5.4, 3.77], [5.52, 6.66, 1.87], [2.17, 3.19, 0.9], [6.93, 1.42, 1.09], [2.65, 0.17, 8.87], [9.39, 2.49, 1.9], [11.16, 8.66, 11.21], [1.21, 6.3, 8.45], [4.03, 7.36, 11.5], [2.51, 4.83, 10.63], [11.1, 2.13, 4.09], [11.62, 1.4, 6.74], [0.3, 3.76, 6.3], [3.05, 8.35, 7.84], [11.59, 10.5, 3.51], [3.62, 10.68, 10.92]], "Ta": [[5.25, 4.67, 1.92], [11.13, 0.23, 3.3], [0.7, 10.5, 5.19], [8.98, 2.28, 4.23], [8.06, 2.81, 0.61], [8.44, 2.69, 9.04], [1.68, 4.85, 7.28], [1.7, 4.26, 2.39], [0.82, 2.18, 5.21], [10.12, 4.57, 2.08]], "Ti": [[3.25, 0.08, 7.01], [5.79, 1.45, 2.63], [1.51, 7.92, 7.37], [4.0, 10.68, 3.72], [3.3, 2.95, 11.44]], "W": [[12.01, 7.63, 10.06], [2.82, 0.12, 10.68], [11.57, 2.59, 8.09], [2.81, 6.12, 11.78], [7.34, 6.01, 8.63], [4.9, 3.44, 8.32], [5.91, 8.44, 1.73], [0.43, 7.05, 4.45], [5.47, 10.1, 6.28], [4.45, 3.96, 4.85]]}}, "density": {"method": "The volume that VASP's r²SCAN+rVV10 gave after the learned potential's quench.", "known_error": "It was 4% from the measured density (root mean square) in 45 oxide glasses and dense films.", "g_per_cm3": 5.48}, "thermal_conductivity": {"method": "Calculated by the harmonic theory of Allen and Feldman, in r²SCAN+rVV10 without spin, by our plane-wave PAW DFT code. That relaxed the cell's atoms again at its volume, to 0.003 eV/Å, and found its force constants by perturbation theory, at 500 eV and Γ. They were interpolated to 4×4×4 wavevectors, with the long-ranged forces of the Born charges. A mode's diffusivity sums its couplings to the others by the heat flux, and we gave that sum's delta function a Gaussian's standard deviation of 0.99 meV, which is four spacings of the lower half of the modes. The modes have Bose–Einstein statistics, and the structure is frozen at every temperature. Anharmonicity, the long free paths of sound waves, any electrons' heat and a film's interfaces are left out.", "known_error": "It usually reads low, and it failed its check on films. For about 55 bulk oxide glasses at room temperature, it gave a median 0.8 of the measured value, and 0.65 to 1.1 for eight in ten. About a quarter of those were measured as diffusivities, which we multiplied by our own heat capacities. For 19 oxide and nitride films the median was 0.8 too, but that range was 0.5 to 1.6, and it predicted the changes between one laboratory's films no better than assuming none. In–Zn and In–Ga–Zn oxides read 0.45 to 0.75, and no oxide of Hf or Zr could be checked. Other temperatures are nearly unchecked, and the cold values can be much lower still, as Si₃N₄'s was at 100 K.", "at_300_k_w_per_m_k": 0.405, "along_x_y_and_z_at_300_k_w_per_m_k": [0.405, 0.346, 0.463], "by_temperature_w_per_m_k": {"100 K": 0.239, "150 K": 0.301, "200 K": 0.345, "250 K": 0.379, "300 K": 0.405, "400 K": 0.44, "500 K": 0.461, "600 K": 0.475}}, "dielectric_response": {"method": "Perturbation theory in r²SCAN+rVV10 by our DFT code, on a shifted 2×2×2 mesh, with the ions' part from the harmonic modes at Γ. One soft mode can dominate that part in a cell.", "known_error": "These weren't themselves checked against measurements. In 356 oxide cells both constants were a median 2% above those of a method in VASP, whose static constant erred by about 25% against measured oxides. That one was 1.6 to 1.8 times too high for five of nine films with much La or Zr, and only 0.4 to 0.6 of the four highest measured constants, those of Nb₂O₅, SrTa₂O₆, LaLuO₃ and a bismuth borate.", "electronic_dielectric_constant": 3.35, "static_dielectric_constant": 12.9, "mean_born_charges_e": {"Ba": 2.9, "O": -2.03, "Ta": 5.55, "Ti": 4.67, "W": 4.79}}, "run_times": ["r²SCAN+rVV10 relaxation, perturbation theory with a field and Allen–Feldman sums in our DFT code (102 atoms): 757 s on 16 vCPUs (AMD EPYC)."]}